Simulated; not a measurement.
{"formula": "Rb2MgNp2S6", "space_group": "C2/m", "property": "effective masses", "method": {"name": "r²SCAN+rVV10 without spin–orbit coupling or phonons, as the bare bands' conductivity masses, averaged over each edge's carriers at 300 K", "program": "The DFT code and BoltzTraP2 26.3.1"}, "notes": ["A carrier's mass is the harmonic mean over directions.", "The distance to the next band is the least at one k-point, among the states within 0.1 eV of the edge.", "The masses are averaged over magnetic domains.", "The moments are held in their order, which a real crystal may have lost at 300 K. Another order, even of nearly the same energy, can halve or double a heavy mass.", "Values are capped at 50 mₑ. A heavier mass is only rough, and the interpolation's noise can make it far too light.", "In reality an actinide's 5f bands are much changed by spin–orbit coupling and by correlation, which are left out, so the figures for any edge that is made of them are only a rough guide.", "The remaining notes are on the crystal's structure and ground state.", "A partly filled 5f shell has several states in r²SCAN, and a calculation can end in one that is up to 0.1 eV per atom above the lowest, with another gap and another ranking of the magnetic orders.", "The ground state's moments on neptunium are the spins alone, without the orbital moments that spin–orbit coupling brings. The real moments on neptunium, and their order, may be quite different, or they may vanish.", "r²SCAN puts the filled 5f levels of neptunium too high and the empty ones too low, so the real gap may be much wider than r²SCAN's.", "r²SCAN+rVV10 can choose the wrong magnetic order, or give one to a crystal that really has none."], "caution": "Some of these results are doubtful; see the notes after them.", "values": {"electron_mass_mₑ": 7.5, "electron_masses_by_direction_mₑ": {"along b": 3.4, "along a": 9.7, "normal to the ab plane": "over 50"}, "electron_density_of_states_mass_mₑ": 9.2, "effective_density_of_conduction_states_at_300_K_per_cm3": 7e+20, "distance_to_the_next_conduction_band_of_its_spin_eV": 0.04, "hole_mass_mₑ": 24, "hole_masses_by_direction_mₑ": {"along b": 12, "at 7° from a": 29, "at 7° from the normal to the ab plane": "over 50"}, "hole_density_of_states_mass_mₑ": 16, "effective_density_of_valence_states_at_300_K_per_cm3": 1.6e+21, "distance_to_the_next_valence_band_of_its_spin_eV": 0.0}, "structure": {"cell": {"a": 6.841, "b": 11.846, "c": 8.06, "beta": 106.07}, "sites": [["Rb", "4g", 0, 0.1641, 0], ["Mg", "2c", 0, 0, 0.5], ["Np", "4h", 0, 0.3338, 0.5], ["S", "4i", 0.2669, 0, 0.316], ["S", "8j", 0.2269, 0.1668, 0.6865]], "relaxed_in": "r²SCAN+rVV10", "starting_structure": "a calculated one from the Alexandria database"}, "ground_state": {"method": "r²SCAN+rVV10", "program": "dft", "energy_above_hull_meV_per_atom": 16, "magnetic_order": "antiferromagnetic"}, "notes_on_the_results": {"notes": ["Electrons: 3.36 mₑ along b, 9.70 along a and 3900 normal to the ab plane, with a harmonic mean of 7.49. Their density-of-states mass, with all bands and valleys, is 9.17 mₑ. At the edge's own wavevector, the next band of its spin lies 0.11 eV higher. Among the states within 0.1 eV of the edge, that vertical distance falls to about 0.04 eV.", "Holes: 11.9 mₑ along b, 29.2 at 7° from a and 110 at 7° from the normal to the ab plane, with a harmonic mean of 23.6. Their density-of-states mass, with all bands and valleys, is 15.7 mₑ. At the edge's own wavevector, the next band of its spin lies 0.09 eV lower. Among the states within 0.1 eV of the edge, that vertical distance falls to zero.", "HSE06 puts a band edge in another valley, so the masses may differ from these.", "The gap of these bands, 1.14 eV, is well under HSE06's, 2.58, so their edges may be other states than the real ones, or have other shapes.", "The magnetic cell is twice as large as the crystal's primitive cell. That folds the bands, so the next band can be the same one, brought from another wavevector."], "on_the_method": {"known_error": "We have no test on magnets or on bands as narrow as its electrons' and holes', whose masses depend strongly on the functional, and whose real carriers often hop as small polarons."}}, "run_times": {"this_property": ["r²SCAN+rVV10 single point with band energies, 6 runs (22 atoms, 72 k-points, spin-polarised): from 5.3 min (bands at 1 k-point) to 17 min (bands at 300 k-points) on 16 vCPUs, summing to 66 min.", "BoltzTraP2, band interpolation and Boltzmann transport (22 atoms, 20 bands, 517 irreducible k-points): 8 s on 4 vCPUs (AMD EPYC).", "Together these used 18 vCPU-hours."]}}